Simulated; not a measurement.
{"formula": "IrSbS", "space_group": "Pca2_1", "property": "surface energy and band edges", "of": {"face": "(1 0 0)", "termination": "SbS, with Ir at 0.67 Å beneath it as cut"}, "method": {"name": "r²SCAN on a slab, with HSE06 for the band edges that are marked so", "program": "dft", "known_error": "In our tests on ten faces, ionisation energies were on average 0.4 eV off in HSE06 and 0.8 in r²SCAN, and up to 1.1 and 1.7 too low (MgO), and seven faces' affinities 0.3 and 0.4 eV off on average, and up to 0.9 and 1.2; the surface energy is untested."}, "notes": ["The band edges are the crystal's own, and leave out the face's states in the gap.", "The cut breaks 5.4 Ir–S (2.47 Å) and 5.4 Ir–Sb (2.60 Å) bonds per nm², for the two new faces together.", "The slab is bare and stoichiometric. A learned potential (PET-OMat) chose its cut and starting positions, from which r²SCAN relaxed it, with its middle held. A reconstruction may have been missed.", "The values leave out spin–orbit coupling.", "The remaining notes are on the crystal's structure and ground state.", "The gap in r²SCAN is typically 20 to 30% too narrow, by our tests."], "values": {"surface_energy_J_per_m2": 1.28, "ionisation_energy_eV": 5.59, "electron_affinity_eV": 4.29, "ionisation_energy_hse06_eV": 5.86, "electron_affinity_hse06_eV": 4.04, "gap_at_face_eV": 0.4, "filled_surface_states_above_valence_top_eV": 0.51, "empty_surface_states_below_conduction_bottom_eV": 0.39, "tensile_surface_stress_averaged_over_directions_N_per_m": -0.3, "outer_atoms_move_out_from_slab_middle_A": {"S": -0.14, "Sb": 0.06}}, "structure": {"cell": {"a": 6.079, "b": 6.066, "c": 6.079}, "sites": [["Ir", "4a", 0.0093, 0.2347, 0], ["Sb", "4a", 0.1194, 0.6344, 0.1166], ["S", "4a", 0.118, 0.1266, 0.3795]], "relaxed_in": "r²SCAN", "starting_structure": "a calculated one from the Materials Project", "slab": {"atoms": 36, "thickness_A": 18.2, "surface_cell": {"a": 6.07, "b": 6.08, "gamma": 90.0}}}, "ground_state": {"method": "r²SCAN", "program": "dft", "energy_above_hull_meV_per_atom": 0, "magnetic_order": "none"}, "notes_on_the_results": {"notes": ["The band edges in HSE06 rest on its gap for the crystal, of 1.82 eV. In our tests on eight semiconductors of Ru or Ir, HSE06's gaps were 0.3 eV wider than measured on average, and r²SCAN's were the nearer in six."]}, "run_times": {"this_property": ["The learned potential PET-OMat, first guess at the structure, which DFT may not use (12 atoms): 9 s on 4 vCPUs (AMD EPYC).", "The learned potential PET-OMat, screening and relaxations of candidate slabs, 3 runs (at most 128 atoms): from 40 s (1 face) to 4.8 min (12 faces) on 16 vCPUs (AMD EPYC), summing to 6.4 min.", "r²SCAN relaxation in a fixed cell, 7 runs (cell with vacuum): from 14 s (24 atoms, 9 k-points, 5 steps) to 67 s (36 atoms, 36 k-points, 6 steps) on 16 vCPUs (AMD EPYC), summing to 3.6 min.", "r²SCAN single point, 7 runs: from 9 s (24 atoms, 9 k-points, cell with vacuum) to 28 s (24 atoms, 16 k-points, cell with vacuum) on 4 vCPUs (AMD EPYC), summing to 2.1 min.", "r²SCAN single point, 8 runs: from 17 s (36 atoms, 25 k-points, cell with vacuum) to 59 s (36 atoms, 81 k-points, cell with vacuum) on 16 vCPUs (AMD EPYC), summing to 4.2 min.", "r²SCAN single point with band energies, 3 runs (36 atoms, cell with vacuum): from 44 s (25 k-points, bands at 16 k-points) to 74 s (81 k-points, bands at 16 k-points) on 16 vCPUs (AMD EPYC), summing to 2.9 min.", "r²SCAN single point with band energies, 2 runs (12 atoms, bands at 1 k-point): 10 s (36 k-points) and 16 s (5×5×5 k-mesh) on 4 vCPUs (AMD EPYC).", "HSE06 single point with band energies (12 atoms, 5×5×5 k-mesh, bands at 6 k-points): 84 s on 16 vCPUs (AMD EPYC).", "HSE06 single point, 3 runs (24 atoms, cell with vacuum): from 47 s (9 k-points) to 87 s (16 k-points) on 16 vCPUs (AMD EPYC), summing to 3.0 min.", "Together these used 5.9 vCPU-hours.", "These runs were for 3 cuts of its faces together."]}}